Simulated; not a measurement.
{"material": "Sb(0001) on B-ended NbB₂(0001) (aluminium diboride structure)", "family": "metal films on borides", "design": {"metal": "Sb(0001)", "substrate": "NbB2(0001):B"}, "interface": "Sb(0001) on B-ended NbB₂(0001) (aluminium diboride structure)", "metal_structure": "α-arsenic", "model": "A clean film on a clean face, at 0 K. It is strained to a common cell with at least six of its atoms to a layer, and never to a smaller one or a multiple of that, even where the two lattices match, so it usually meets the face at many different sites. The work of adhesion is the work to part them, or twice the metal's surface energy if that is less. The contact angle follows from it by the Young–Dupré equation.", "method": "r²SCAN+rVV10 with PAW at 450 eV, in the DFT code. The learned potential PET-MAD searched for the face's reconstruction and the film's placing, and DFT relaxed the lowest that it found, with the ceramic's lower half held and the film's outer layers rigid. There is no dipole correction. Each material's crystal and surface energy, and an insulator's band edges, were calculated once beforehand, and aren't among this design's timed runs.", "check_against_measurements": {"summary": "The work of adhesion was compared with published wetting, mostly read at second hand (Samsonov 1973, Passerone 2006 and 2007, and others). Nearly all is of liquid drops, whose works were divided by 0.78, the median ratio of the liquids' measured tensions to the calculated surface energies. On 18 pairs, changes were 1.21 J/m² off, against 1.36 for predicting none. All 18 were calculated to wet fully, though 13 were measured at over 90°, perhaps on oxidised faces. Each value is then twice the metal's surface energy, whatever the substrate. With one disputed pair, Cu on TiB₂, the method is no better than predicting no change. The height is unchecked. Those pairs are all on TiB₂, ZrB₂ and HfB₂, so the other borides are unchecked, as are films of Sb, Bi and compounds.", "properties": {"work of adhesion": {"bar": "missed, with an error in a change of 1.21 J/m² where at most 0.45 was allowed, and 55% of signs right where 80% were needed", "least_change_taken_as_resolved": "1.3 J/m²"}}}, "work_of_adhesion_J_per_m2": 0.6, "work_to_part_J_per_m2": 0.92, "work_to_part_before_sides_relax_J_per_m2": 0.98, "work_to_part_by_PET_MAD_J_per_m2": 0.22, "given_back_as_sides_relax_J_per_m2": {"film": 0.03, "ceramic": 0.02}, "contact_angle_degrees": 0, "metal_surface_energy_J_per_m2": 0.3, "ceramic_surface_energy_mean_of_both_faces_J_per_m2": 3.32, "first_layer_above_highest_ceramic_atom_angstrom": 2.31, "first_layer_to_nearest_ceramic_atom": {"Sb–B": {"least_angstrom": 2.38, "mean_angstrom": 2.53, "film_atoms": 7, "film_atoms_near_the_least": 7, "near_means_within_angstrom": 0.35}, "Sb–Nb": {"least_angstrom": 4.03, "mean_angstrom": 4.19, "film_atoms": 7, "film_atoms_near_the_least": 6, "near_means_within_angstrom": 0.35}}, "in_the_top_angstrom_of_a_cell_of_the_bare_face": "2 B", "area_angstrom2": 108.2, "film_principal_strains": [-0.0239, -0.0239], "angle_as_laid_between_film_shortest_in_plane_bond_and_face_shortest_repeat_degrees": 5.2, "k_mesh": [3, 3, 1], "crystals": ["Sb is indexed in R-3m, with a = 4.328 Å, c = 11.344 Å, as DFT relaxed it. It started from the Crystallography Open Database's entry 9009655, which PET-MAD relaxed first."], "structure_relaxed_by_PET_MAD": {"cell_angstrom": [[-10.849, 2.684, 0.0], [-7.749, -8.053, 0.0], [0.0, 0.0, 30.818]], "elements": ["B", "B", "B", "B", "B", "B", "B", "B", "B", "B", "B", "B", "B", "B", "B", "B", "B", "B", "B", "B", "B", "B", "B", "B", "B", "B", "Nb", "Nb", "Nb", "Nb", "Nb", "Nb", "Nb", "Nb", "Nb", "Nb", "Nb", "Nb", "Nb", "B", "B", "B", "B", "B", "B", "B", "B", "B", "B", "B", "B", "B", "B", "B", "B", "B", "B", "B", "B", "B", "B", "B", "B", "B", "B", "Nb", "Nb", "Nb", "Nb", "Nb", "Nb", "Nb", "Nb", "Nb", "Nb", "Nb", "Nb", "Nb", "B", "B", "B", "B", "B", "B", "B", "B", "B", "B", "B", "B", "B", "B", "B", "B", "B", "B", "B", "B", "B", "B", "B", "B", "B", "B", "Nb", "Nb", "Nb", "Nb", "Nb", "Nb", "Nb", "Nb", "Nb", "Nb", "Nb", "Nb", "Nb", "Sb", "Sb", "Sb", "Sb", "Sb", "Sb", "Sb", "Sb", "Sb", "Sb", "Sb", "Sb", "Sb", "Sb", "Sb", "Sb", "Sb", "Sb", "Sb", "Sb", "Sb", "Sb", "Sb", "Sb", "Sb", "Sb", "Sb", "Sb", "Sb", "Sb", "Sb", "Sb", "Sb", "Sb", "Sb", "Sb", "Sb", "Sb", "Sb", "Sb", "Sb", "Sb"], "positions_angstrom": [[-7.749, 0.934, 13.676], [-13.947, -4.475, 13.761], [-12.405, -1.8, 13.668], [-4.656, 0.901, 13.666], [-10.882, -4.494, 13.669], [-9.314, -1.783, 13.675], [-9.308, -7.166, 13.655], [-7.739, -4.492, 13.674], [-6.182, -1.78, 13.671], [-17.036, -4.471, 13.674], [-4.612, -4.493, 13.674], [-3.084, -1.797, 13.654], [-10.85, 0.914, 13.654], [-13.945, -6.285, 13.651], [-12.378, -3.566, 13.65], [-10.83, -0.881, 13.681], [-10.848, -6.262, 13.662], [-9.294, -3.574, 13.735], [-7.746, -0.904, 13.731], [-7.771, -6.253, 13.675], [-6.206, -3.575, 13.721], [-4.644, -0.917, 13.674], [-15.513, -3.57, 13.65], [-13.944, -0.891, 13.659], [-1.549, -0.892, 13.68], [-9.302, 1.786, 13.664], [-15.489, -5.357, 12.001], [-13.942, -2.701, 11.998], [-12.385, -0.012, 12.01], [-12.416, -5.366, 12.0], [-10.841, -2.687, 12.008], [-9.28, 0.001, 12.014], [-9.31, -5.352, 12.016], [-7.75, -2.685, 12.02], [-6.208, -0.006, 12.011], [-6.197, -5.361, 12.008], [-4.655, -2.703, 12.015], [-3.114, -0.002, 12.013], [-7.741, -8.036, 12.011], [-7.75, 0.895, 10.335], [-13.949, -4.474, 10.331], [-12.394, -1.792, 10.333], [-4.654, 0.892, 10.334], [-10.849, -4.474, 10.334], [-9.295, -1.789, 10.339], [-9.302, -7.155, 10.335], [-7.751, -4.47, 10.34], [-6.202, -1.794, 10.339], [-17.048, -4.469, 10.333], [-4.649, -4.475, 10.333], [-3.1, -1.793, 10.334], [-10.845, 0.896, 10.335], [-13.951, -6.266, 10.331], [-12.397, -3.58, 10.33], [-10.843, -0.895, 10.334], [-10.853, -6.263, 10.336], [-9.299, -3.577, 10.338], [-7.748, -0.898, 10.338], [-7.752, -6.259, 10.335], [-6.201, -3.581, 10.338], [-4.652, -0.9, 10.335], [-15.498, -3.578, 10.329], [-13.947, -0.9, 10.335], [-1.549, -0.895, 10.334], [-9.296, 1.792, 10.336], [-15.499, -5.369, 8.665], [-13.949, -2.684, 8.665], [-12.399, -0.0, 8.665], [-12.399, -5.369, 8.665], [-10.849, -2.684, 8.665], [-9.299, 0.0, 8.665], [-9.299, -5.369, 8.665], [-7.749, -2.684, 8.665], [-6.199, -0.0, 8.665], [-6.199, -5.369, 8.665], [-4.65, -2.684, 8.665], [-3.1, -0.0, 8.665], [0.0, 0.0, 8.665], [-7.75, 0.895, 6.991], [-13.949, -4.474, 6.991], [-12.399, -1.79, 6.991], [-4.65, 0.895, 6.991], [-10.85, -4.474, 6.991], [-9.3, -1.79, 6.991], [-9.3, -7.159, 6.991], [-7.75, -4.474, 6.991], [-6.2, -1.79, 6.991], [-17.049, -4.474, 6.991], [-4.65, -4.474, 6.991], [-3.1, -1.79, 6.991], [-10.85, 0.895, 6.991], [-13.948, -6.263, 6.991], [-12.398, -3.579, 6.991], [-10.848, -0.894, 6.991], [-10.848, -6.263, 6.991], [-9.298, -3.579, 6.991], [-7.749, -0.894, 6.991], [-7.749, -6.263, 6.991], [-6.199, -3.579, 6.991], [-4.649, -0.894, 6.991], [-15.498, -3.579, 6.991], [-13.948, -0.894, 6.991], [-1.549, -0.894, 6.991], [-9.298, 1.79, 6.991], [-15.498, -5.369, 5.5], [-13.949, -2.684, 5.5], [-12.399, 0.0, 5.5], [-12.399, -5.369, 5.5], [-10.849, -2.684, 5.5], [-9.299, 0.0, 5.5], [-9.299, -5.369, 5.5], [-7.749, -2.684, 5.5], [-6.199, 0.0, 5.5], [-6.199, -5.369, 5.5], [-4.65, -2.684, 5.5], [-3.1, 0.0, 5.5], [-7.749, -8.053, 5.5], [-12.062, -0.639, 16.022], [-5.474, -3.71, 16.058], [-9.64, -4.042, 16.07], [-18.043, -4.829, 16.031], [-13.854, -4.458, 16.14], [-11.451, -7.908, 16.023], [-7.858, -0.275, 16.062], [-11.845, -2.991, 17.665], [-16.12, -3.454, 17.666], [-9.428, -6.491, 17.68], [-10.071, 0.758, 17.674], [-13.599, -6.929, 17.666], [-3.473, -2.286, 17.676], [-7.655, -2.68, 17.709], [-1.45, -0.884, 20.026], [-5.656, -1.268, 20.026], [-9.863, -1.651, 20.026], [-7.428, -5.103, 20.026], [-14.07, -2.035, 20.026], [-11.634, -5.486, 20.026], [-15.841, -5.87, 20.026], [-12.077, -0.629, 21.536], [-5.435, -3.697, 21.536], [-9.642, -4.08, 21.536], [-18.055, -4.847, 21.536], [-13.848, -4.464, 21.536], [-11.413, -7.915, 21.536], [-7.87, -0.245, 21.536], [-11.856, -3.058, 23.808], [-16.062, -3.441, 23.808], [-9.42, -6.509, 23.808], [-10.084, 0.777, 23.808], [-13.627, -6.892, 23.808], [-3.442, -2.291, 23.808], [-7.649, -2.674, 23.808], [-1.45, -0.884, 25.318], [-5.656, -1.268, 25.318], [-9.863, -1.651, 25.318], [-7.428, -5.103, 25.318], [-14.07, -2.035, 25.318], [-11.634, -5.486, 25.318], [-15.841, -5.87, 25.318]]}, "structure_relaxed_by_DFT": {"cell_angstrom": [[-10.849, 2.684, 0.0], [-7.749, -8.053, 0.0], [0.0, 0.0, 30.818]], "elements": ["B", "B", "B", "B", "B", "B", "B", "B", "B", "B", "B", "B", "B", "B", "B", "B", "B", "B", "B", "B", "B", "B", "B", "B", "B", "B", "Nb", "Nb", "Nb", "Nb", "Nb", "Nb", "Nb", "Nb", "Nb", "Nb", "Nb", "Nb", "Nb", "B", "B", "B", "B", "B", "B", "B", "B", "B", "B", "B", "B", "B", "B", "B", "B", "B", "B", "B", "B", "B", "B", "B", "B", "B", "B", "Nb", "Nb", "Nb", "Nb", "Nb", "Nb", "Nb", "Nb", "Nb", "Nb", "Nb", "Nb", "Nb", "B", "B", "B", "B", "B", "B", "B", "B", "B", "B", "B", "B", "B", "B", "B", "B", "B", "B", "B", "B", "B", "B", "B", "B", "B", "B", "Nb", "Nb", "Nb", "Nb", "Nb", "Nb", "Nb", "Nb", "Nb", "Nb", "Nb", "Nb", "Nb", "Sb", "Sb", "Sb", "Sb", "Sb", "Sb", "Sb", "Sb", "Sb", "Sb", "Sb", "Sb", "Sb", "Sb", "Sb", "Sb", "Sb", "Sb", "Sb", "Sb", "Sb", "Sb", "Sb", "Sb", "Sb", "Sb", "Sb", "Sb", "Sb", "Sb", "Sb", "Sb", "Sb", "Sb", "Sb", "Sb", "Sb", "Sb", "Sb", "Sb", "Sb", "Sb"], "positions_angstrom": [[-7.751, 0.922, 13.65], [-13.951, -4.476, 13.696], [-12.405, -1.792, 13.637], [-4.649, 0.897, 13.635], [-10.872, -4.492, 13.643], [-9.311, -1.785, 13.626], [-9.304, -7.17, 13.628], [-7.746, -4.489, 13.626], [-6.186, -1.785, 13.624], [-17.044, -4.477, 13.64], [-4.626, -4.485, 13.651], [-3.09, -1.787, 13.629], [-10.857, 0.904, 13.626], [-13.945, -6.28, 13.609], [-12.386, -3.57, 13.61], [-10.841, -0.888, 13.644], [-10.846, -6.272, 13.642], [-9.292, -3.573, 13.671], [-7.748, -0.912, 13.669], [-7.764, -6.262, 13.642], [-6.213, -3.574, 13.661], [-4.645, -0.904, 13.643], [-15.512, -3.575, 13.607], [-13.943, -0.885, 13.641], [-1.551, -0.894, 13.656], [-9.308, 1.787, 13.637], [-15.492, -5.365, 11.974], [-13.948, -2.694, 11.977], [-12.394, -0.008, 11.978], [-12.409, -5.365, 11.978], [-10.844, -2.689, 11.984], [-9.287, -0.003, 11.99], [-9.304, -5.358, 11.989], [-7.752, -2.686, 11.983], [-6.209, -0.004, 11.985], [-6.199, -5.363, 11.984], [-4.657, -2.696, 11.989], [-3.108, -0.0, 11.977], [-7.744, -8.046, 11.98], [-7.749, 0.896, 10.328], [-13.949, -4.474, 10.322], [-12.396, -1.791, 10.327], [-4.653, 0.892, 10.328], [-10.851, -4.474, 10.329], [-9.297, -1.79, 10.334], [-9.302, -7.156, 10.333], [-7.751, -4.473, 10.333], [-6.201, -1.793, 10.333], [-17.049, -4.471, 10.326], [-4.648, -4.476, 10.328], [-3.1, -1.793, 10.333], [-10.846, 0.896, 10.332], [-13.951, -6.266, 10.327], [-12.397, -3.58, 10.327], [-10.845, -0.895, 10.331], [-10.853, -6.263, 10.333], [-9.3, -3.579, 10.326], [-7.749, -0.896, 10.326], [-7.752, -6.26, 10.332], [-6.2, -3.58, 10.326], [-4.652, -0.899, 10.332], [-15.499, -3.578, 10.327], [-13.948, -0.898, 10.334], [-1.55, -0.895, 10.336], [-9.297, 1.792, 10.333], [-15.499, -5.369, 8.665], [-13.949, -2.684, 8.665], [-12.399, 0.0, 8.665], [-12.399, -5.369, 8.665], [-10.849, -2.684, 8.665], [-9.299, 0.0, 8.665], [-9.299, -5.369, 8.665], [-7.749, -2.684, 8.665], [-6.199, 0.0, 8.665], [-6.199, -5.369, 8.665], [-4.65, -2.684, 8.665], [-3.1, 0.0, 8.665], [0.0, 0.0, 8.665], [-7.75, 0.895, 6.991], [-13.949, -4.474, 6.991], [-12.399, -1.79, 6.991], [-4.65, 0.895, 6.991], [-10.85, -4.474, 6.991], [-9.3, -1.79, 6.991], [-9.3, -7.159, 6.991], [-7.75, -4.474, 6.991], [-6.2, -1.79, 6.991], [-17.049, -4.474, 6.991], [-4.65, -4.474, 6.991], [-3.1, -1.79, 6.991], [-10.85, 0.895, 6.991], [-13.948, -6.263, 6.991], [-12.398, -3.579, 6.991], [-10.848, -0.894, 6.991], [-10.848, -6.263, 6.991], [-9.298, -3.579, 6.991], [-7.749, -0.894, 6.991], [-7.749, -6.263, 6.991], [-6.199, -3.579, 6.991], [-4.649, -0.894, 6.991], [-15.498, -3.579, 6.991], [-13.948, -0.894, 6.991], [-1.549, -0.894, 6.991], [-9.298, 1.79, 6.991], [-15.498, -5.369, 5.5], [-13.949, -2.684, 5.5], [-12.399, 0.0, 5.5], [-12.399, -5.369, 5.5], [-10.849, -2.684, 5.5], [-9.299, 0.0, 5.5], [-9.299, -5.369, 5.5], [-7.749, -2.684, 5.5], [-6.199, 0.0, 5.5], [-6.199, -5.369, 5.5], [-4.65, -2.684, 5.5], [-3.1, 0.0, 5.5], [-7.749, -8.053, 5.5], [-12.096, -0.538, 15.971], [-5.416, -3.716, 16.014], [-9.674, -4.084, 16.018], [-18.128, -4.873, 15.982], [-13.854, -4.462, 16.071], [-11.353, -7.961, 15.977], [-7.86, -0.23, 16.009], [-11.862, -2.937, 17.555], [-16.155, -3.49, 17.564], [-9.439, -6.501, 17.695], [-10.072, 0.762, 17.659], [-13.536, -6.941, 17.566], [-3.469, -2.282, 17.716], [-7.655, -2.685, 17.56], [-1.451, -0.884, 20.012], [-5.657, -1.268, 20.012], [-9.864, -1.651, 20.012], [-7.429, -5.103, 20.012], [-14.071, -2.035, 20.012], [-11.636, -5.486, 20.012], [-15.842, -5.87, 20.012], [-12.078, -0.629, 21.522], [-5.436, -3.697, 21.522], [-9.643, -4.08, 21.522], [-18.056, -4.847, 21.522], [-13.85, -4.464, 21.522], [-11.414, -7.915, 21.522], [-7.872, -0.245, 21.522], [-11.857, -3.057, 23.793], [-16.064, -3.441, 23.793], [-9.421, -6.509, 23.793], [-10.086, 0.778, 23.793], [-13.628, -6.892, 23.793], [-3.443, -2.29, 23.793], [-7.65, -2.674, 23.793], [-1.451, -0.884, 25.303], [-5.657, -1.268, 25.303], [-9.864, -1.651, 25.303], [-7.429, -5.103, 25.303], [-14.071, -2.035, 25.303], [-11.636, -5.486, 25.303], [-15.842, -5.87, 25.303]]}, "work_of_adhesion_is_capped": "The calculated work to part is larger than the metal's own work of cohesion, so the work of adhesion is the latter. The work to part is the interface's, and a margin of under about 0.1 J/m² doesn't settle which would break first.", "run_times": ["search of a film's placings with PET-MAD (159 atoms): 65 s on 16 vCPUs (AMD EPYC).", "r²SCAN+rVV10 relaxation of a slab, 5 runs (42 to 159 atoms): 35 to 977 s each on 16 vCPUs (AMD EPYC, Intel Xeon)."]}